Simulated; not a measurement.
{"formula": "Sr2CaTi3O9", "space_group": "P4/mmm", "property": "Bader charges", "method": {"name": "r²SCAN, with Bader's analysis of the density", "program": "our DFT code", "known_error": "In our tests on over 100 crystals, our DFT code's and VASP's mean charges of an element differed by 0.01 e in the median, and by about 0.3 e at most, in perchlorates, where our DFT code's match a calculation with all the electrons."}, "notes": ["A Bader charge is not an oxidation state: in a salt it's usually smaller, and in an alloy it also counts how the atoms share the space.", "Our own script averages the atoms' charges, and gives any maximum of the density on a bond between two like atoms of a non-metal or metalloid to those atoms.", "The remaining notes are on the crystal's structure and ground state.", "The gap in r²SCAN is typically 20 to 30% too narrow, by our tests."], "structure": {"cell": {"a": 3.889, "c": 11.664}, "sites": [["Sr", "2g", 0, 0, 0.3318], ["Ca", "1a", 0, 0, 0], ["Ti", "1d", 0.5, 0.5, 0.5], ["Ti", "2h", 0.5, 0.5, 0.1638], ["O", "1c", 0.5, 0.5, 0], ["O", "2e", 0, 0.5, 0.5], ["O", "2h", 0.5, 0.5, 0.3321], ["O", "4i", 0, 0.5, 0.1622]], "relaxed_in": "r²SCAN", "starting_structure": "a calculated one from the Materials Project"}, "values": {"mean_charges_e": {"Sr": 1.63, "Ca": 1.65, "Ti": 2.34, "O": -1.33}, "mean_basin_volumes_Å3": {"Sr": 15.5, "Ca": 12.2, "Ti": 6.6, "O": 12.6}}, "ground_state": {"method": "r²SCAN", "program": "our DFT code", "energy_above_hull_meV_per_atom": 23, "magnetic_order": "none"}, "notes_on_the_results": {"notes": ["The remaining notes are on the crystal's structure and ground state.", "Another structure of this formula, one from the Materials Project in space group Pm, lies 11 meV per atom below the crystal."]}, "run_times": {"this_property": ["Our DFT code, r²SCAN single point with Bader charges (15 atoms, 200 k-points): 18 s on 4 vCPUs (AMD EPYC)."]}}